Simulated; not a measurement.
{"formula": "Ba6Te2Se3S", "space_group": "C2/m", "property": "large polarons", "method": {"name": "r²SCAN+rVV10, by Fröhlich's model and Feynman's solution of it, from the band masses, the Born charges and the vibrations at Γ, with the response to a field in r²SCAN", "program": "dft", "known_error": "In our tests on six simple semiconductors and halides, the electrons' coupling lay within 20% of the value that follows from measurements in five (listed by Devreese, arXiv:cond-mat/0004497) and was half of it in CuCl (whose measured phonon we took from memory), and holes, edges of d or f bands and compounds of Pb, Bi or Po weren't tested."}, "notes": ["Spin–orbit coupling is left out. Where an edge is made of the levels of Te or Se, other than s levels, it can change that carrier's mass severalfold, and the other values change with the mass.", "Masses are in electron masses, at the polar phonons' energy from each band edge, and α is the Fröhlich coupling. The model leaves out short-range forces, which can trap a carrier whatever its α.", "Here k is in the reciprocal vectors of the cell that is given.", "The remaining notes are on the crystal's structure and ground state.", "The gap in r²SCAN+rVV10 is typically 20 to 30% too narrow, by our tests.", "With spin–orbit coupling a gap in r²SCAN+rVV10 is usually too narrow, so it needn't be nearer the real one than the gap without."], "caution": "Some of these results are doubtful; see the notes after them.", "structure": {"cell": {"a": 20.69, "b": 4.741, "c": 9.51, "beta": 103.29}, "sites": [["Ba", "4i", 0.1621, 0, 0.0928], ["Ba", "4i", 0.1635, 0, 0.5714], ["Ba", "4i", 0.4968, 0, 0.7406], ["Te", "4i", 0.3336, 0, 0.1673], ["Se", "2a", 0, 0, 0], ["Se", "4i", 0.3327, 0, 0.6639], ["S", "2c", 0, 0, 0.5]], "relaxed_in": "r²SCAN+rVV10", "starting_structure": "a calculated one from the Alexandria database"}, "values": {"electron_frohlich_coupling": null, "electron_polaron_binding_meV": null, "electron_polaron_mass_m_e": null, "hole_frohlich_coupling": 2.49, "hole_polaron_binding_meV": 54, "hole_polaron_mass_m_e": 1.0, "mean_longitudinal_polar_phonon_meV": 21}, "ground_state": {"method": "r²SCAN+rVV10", "program": "dft", "energy_above_hull_meV_per_atom": 27, "magnetic_order": "none"}, "notes_on_the_results": {"notes": ["ε∞ is 4.97 and ε₀ is 12.7, and 1/ε∞ − 1/ε₀, as a mean over directions, is 0.123. The longitudinal polar modes that screen most lie between 16 and 24 meV.", "Electrons, at the zone-boundary point k = (1, 0, 0): the conductivity mass is 0.40, and α uses ⟨√m⟩² = 0.44. Summed over the polar modes, α is 2.09, and with a mean phonon of 21 meV the length √(ħ/2mω) is 20.3 Å. The polaron is bound by 44.9 meV, and its mass is 0.64. With the band's anisotropy, the coupling is taken to add to the polaron's mass as α = 2.35 would in a round band. By direction and band, the masses run from about 0.29 to 1.2 or more, so one mass stands for them only roughly. None of these numbers for the electrons counts as a value, since in r²SCAN+rVV10 another valley at the zone-boundary point k = (0.5, 0.5, 0), or a flat stretch of the band, lies within 0.05 eV of their edge, and the model leaves that out.", "Holes, at Γ: the conductivity mass is 0.53, and α uses ⟨√m⟩² = 0.63. Summed over the polar modes, α is 2.49, and with a mean phonon of 21 meV the length √(ħ/2mω) is 17.1 Å. The polaron is bound by 53.8 meV, and its mass is 1.0. With the band's anisotropy, the coupling is taken to add to the polaron's mass as α = 3.06 would in a round band. By direction and band, the masses run from about 0.25 to 1.9 or more, so one mass stands for them only roughly."]}, "run_times": {"this_property": ["r²SCAN+rVV10 finite-difference Γ-point phonons with their ground state (12 atoms, 36 k-points): 2.7 min on 16 vCPUs (Intel Xeon).", "r²SCAN DFPT permittivity and Born charges with their ground state (12 atoms, 36 k-points, further k-points of its own for the field's response): 61 s on 16 vCPUs (AMD EPYC).", "r²SCAN+rVV10 single point with band energies, 4 runs (12 atoms, 24 k-points): from 5 s (bands at 22 k-points) to 44 s (bands at 105 k-points) on 16 vCPUs, summing to 81 s.", "Together these used 82 vCPU-minutes."]}}